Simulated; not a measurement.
{"formula": "(N2H6)Br2·2H2O", "space_group": "P2_1/c", "property": "electric field gradients and quadrupole couplings", "method": {"name": "r²SCAN+rVV10", "program": "dft", "known_error": "In our tests on 74 crystals, 83 quadrupole couplings of various elements lay typically 10% from the measured ones, and within 25% four times in five, though small ones can be far off."}, "notes": ["The gradients are for atoms at rest. Vzz is the tensor's principal value of largest size. A coupling is the size of eQVzz/h, for the isotope's tabulated quadrupole moment Q (Stone, IAEA, INDC(NDS)-0833, 2021). A site's number counts its element's sites in the structure's order.", "Our tests had no ²H, and no ¹⁴N in a molecule. Where water or a CH₃, NH₃ or NH₄ group turns, a measured coupling is an average, and can be far smaller.", "The remaining notes are on the crystal's structure and ground state.", "In a crystal of molecules, the gap in r²SCAN+rVV10 was typically 35 to 45% narrower than by G₀W₀ in our tests."], "caution": "Some of these results are doubtful; see the notes after them.", "values": {"sites": {"N": {"Vzz_1e21_V_per_m2": 8.44, "asymmetry": 0.09, "isotope": "14N", "quadrupole_coupling_size_MHz": 4.17, "highest_NQR_line_MHz": 3.22}, "H1": {"Vzz_1e21_V_per_m2": 1.91, "asymmetry": 0.1, "isotope": "2H", "quadrupole_coupling_size_MHz": 0.132, "highest_NQR_line_MHz": 0.102}, "H2": {"Vzz_1e21_V_per_m2": 2.04, "asymmetry": 0.13, "isotope": "2H", "quadrupole_coupling_size_MHz": 0.141, "highest_NQR_line_MHz": 0.11}, "H3": {"Vzz_1e21_V_per_m2": 2.36, "asymmetry": 0.09, "isotope": "2H", "quadrupole_coupling_size_MHz": 0.163, "highest_NQR_line_MHz": 0.126}, "H4": {"Vzz_1e21_V_per_m2": 3.29, "asymmetry": 0.11, "isotope": "2H", "quadrupole_coupling_size_MHz": 0.227, "highest_NQR_line_MHz": 0.177}, "H5": {"Vzz_1e21_V_per_m2": 3.52, "asymmetry": 0.1, "isotope": "2H", "quadrupole_coupling_size_MHz": 0.243, "highest_NQR_line_MHz": 0.189}, "O": {"Vzz_1e21_V_per_m2": -12.0, "asymmetry": 0.86, "isotope": "17O", "quadrupole_coupling_size_MHz": 7.44, "highest_NQR_line_MHz": 2.01}, "Br": {"Vzz_1e21_V_per_m2": -2.67, "asymmetry": 0.44, "Vzz_axis": "at 68° to the line to its nearest atom, an H", "isotope": "79Br", "quadrupole_coupling_size_MHz": 19.9, "highest_NQR_line_MHz": 10.3}}}, "structure": {"cell": {"a": 6.586, "b": 6.984, "c": 7.879, "beta": 115.57}, "sites": [["N", "4e", 0.0649, 0.0204, 0.4482], ["H", "4e", 0.0429, 0.5791, 0.184], ["H", "4e", 0.1395, 0.6062, 0.9291], ["H", "4e", 0.1868, 0.1224, 0.5248], ["H", "4e", 0.2616, 0.5889, 0.4852], ["H", "4e", 0.3734, 0.6945, 0.3726], ["O", "4e", 0.2297, 0.6803, 0.381], ["Br", "4e", 0.3362, 0.1292, 0.2121]], "relaxed_in": "r²SCAN+rVV10", "starting_structure": "a calculated one from the Materials Project"}, "ground_state": {"method": "r²SCAN+rVV10", "program": "dft", "energy_above_hull_meV_per_atom": 87, "magnetic_order": "none"}, "notes_on_the_results": {"notes": ["By Löwdin's projections, Br's p orbital along the axis of Vzz holds 1.91 electrons, and the two across it 1.88 each on average. These counts move charge from anions to cations, so they compare only between sites with like neighbours, and to about 0.03 electron. In our tests an imbalance of under 0.2 electron followed the gradient poorly.", "Where the asymmetry is near 1, Vzz's sign and axis say little.", "The remaining notes are on the crystal's structure and ground state.", "Learned potentials relaxed some other structures of this formula and put them higher, and DFT didn't calculate them, so one may still be lower."]}, "run_times": {"this_property": ["r²SCAN+rVV10 single point with electric field gradients (32 atoms, 120 k-points): 9 s on 16 vCPUs (AMD EPYC).", "r²SCAN+rVV10 single point (32 atoms, 120 k-points): 12 s on 16 vCPUs (AMD EPYC).", "Together these used 5.6 vCPU-minutes."]}}